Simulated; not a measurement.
{"formula": "KLi2BN2", "space_group": "I4/mmm", "property": "refractive index and optical absorption", "method": {"name": "r²SCAN by independent particles, moved to HSE06's gap, without excitons, local fields, phonons or spin–orbit coupling", "program": "dft", "known_error": "In our tests on 54 crystals with direct gaps over 1.2 eV, it missed the refractive index measured below the gap by 3% on average, while Abbe numbers were about a quarter too high, and absorption near the edge was often only half the measured."}, "notes": ["Local fields, which are strong in a molecule or a molecular ion, would lower the index most along its bonds, and can halve the birefringence.", "Coordinates of k are in the reciprocal axes of the conventional cell.", "The remaining notes are on the crystal's structure and ground state.", "The gap in r²SCAN is typically 20 to 30% too narrow, by our tests."], "structure": {"cell": {"a": 3.917, "c": 9.125}, "sites": [["K", "2a", 0, 0, 0], ["Li", "4d", 0, 0.5, 0.25], ["B", "2b", 0, 0, 0.5], ["N", "4e", 0, 0, 0.3532]], "relaxed_in": "r²SCAN", "starting_structure": "a calculated one, made by putting other elements into a structure from the Materials Project or the Crystallography Open Database and relaxing it with the learned potential PET-OMat"}, "values": {"refractive_index_at_long_wavelengths": 1.85, "electronic_permittivity": 3.41, "refractive_index_at_589_nm": 1.88, "refractive_index_at_589_nm_by_polarisation": {"across c": 1.79, "along c": 2.07}, "birefringence_at_long_wavelengths": 0.257, "birefringence_at_589_nm": 0.282, "abbe_number": 33, "onset_of_direct_absorption_at_1_per_μm_eV": 5.18, "onset_above_band_gap_eV": 0.75, "onset_of_direct_absorption_at_10_per_μm_eV": 5.91, "direct_absorption_at_589_nm_per_μm": 0, "efficiency_of_an_ideal_solar_cell_0.5_μm_thick_by_direct_absorption_percent": 0.0}, "ground_state": {"method": "r²SCAN", "program": "dft", "energy_above_hull_meV_per_atom": 0, "magnetic_order": "none"}, "notes_on_the_results": {"notes": ["Every transition is moved up by 0.56 eV, which makes the least direct gap 4.96 eV, as in HSE06. The band gap in HSE06 is 4.43 eV, and without phonons nothing is absorbed between the two.", "The transition across r²SCAN's least direct gap, at the zone-boundary point k = (0, 0, 1), is forbidden or nearly so: its Kane energy 2|p|²/m is under 0.01 eV. The first transition at that point whose mean Kane energy is 1 eV or more lies 2.18 eV higher.", "Some polarisation reaches 1 per μm at 5.10 eV, and at 5.37 eV all of them do, a spread of 0.27 eV. By axis, it is first reached at 5.37 eV across c and 5.10 eV along c.", "Up to 12 eV, the mean ε₂, smoothed by 0.1 eV, has peaks of 7.1 at 7.6 eV and 4.5 at 9.7 eV.", "The onsets share the error of HSE06's gap. In our tests on crystals other than halides to which it gave 4 to 6 eV, HSE06 missed 14 measured band gaps by 0.4 eV on average, nearly always too narrow, and 28 edges of absorption by as much, either way."]}, "run_times": {"this_property": ["HSE06 single point with band energies (6 atoms, 75 k-points, bands at 3 k-points): 4 s on 16 vCPUs (AMD EPYC).", "r²SCAN single point with independent-particle optics (6 atoms, 243 k-points, 31 bands, k·p interpolation between the k-points): 9 s on 4 vCPUs (AMD EPYC).", "r²SCAN single point with independent-particle optics (6 atoms, 243 k-points, 1 k-point for the optics, 11 empty bands): 3 s on 4 vCPUs (AMD EPYC).", "Together these used 1.9 vCPU-minutes."]}}